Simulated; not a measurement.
{"property": "hyperfine couplings of a paramagnetic defect, as ESR and ENDOR would see them", "host": "4H-SiC", "formula": "SiC", "defect": "a vacancy of Si", "symbol": "v_Si", "charge": -2, "spin_S": "1", "lies_on": "the quasi-cubic site of Si", "method": "Every coupling is calculated by DFT, and not measured, in the plane-wave PAW program VASP 6.6.1 (a patched build), with the tensors as in Szász, Hornos, Marsman and Gali (Phys. Rev. B 88, 075202). Each is under its method's name: the screened hybrid HSE06; DD-PBE0, an unscreened hybrid with a share of 1/ε∞ = 0.151 of exact exchange (with ε∞ from r²SCAN in our DFT code); the meta-GGA r²SCAN; or the GGA PBEsol. With less exact exchange a trapped carrier tends to spread further. The cell has 160 sites, on r²SCAN's lattice from our DFT code, with the Γ point alone, a cutoff of 400 eV and the PAW files C and Si_GW. The starting structure and the spin came from an earlier search over sites, shapes and spins, in r²SCAN and HSE06 in our DFT code. HSE06 relaxed it at that spin, aiming at forces under 0.05 eV/Å. Each method was then made self-consistent at that one structure and spin, from HSE06's orbitals. To show the one k-point's error, which is probably smaller in the hybrids, PBEsol was also run on a 2×2×2 Monkhorst–Pack mesh. The contact term includes VASP's perturbative term for the core's polarisation at C, which VASP finds with a GGA's potential in every method. It leaves out the frozen core's polarisation at Si. The calculation is scalar-relativistic, with no spin–orbit coupling, and so has no g shift and no orbital term. It has no vibrations either. Nuclear spins, moments and abundances are from EasySpin's table, after Stone (IAEA INDC(NDS)-0658 and 0650).", "lab_check": "For nuclei other than transition-metal guests' own, the method passed its check against 73 measured couplings of 45 centres: HSE06's median error in a coupling's size was 7%, with 65 within 30%. DD-PBE0's was 7%, r²SCAN's 10% and PBEsol's 19%. HSE06's median error in 16 measured quadrupole couplings' sizes was 8%, and 58 of 71 centres had the point group of their source's model. Signs weren't checked, and many of the measured values were read from abstracts or from others' tables. Another 8 measured centres have no finished calculation.", "known_error": "In tests in HSE06 on a few centres, the largest coupling of the atom with the most spin changed by up to 7% in a cell twice as large (5 centres, in SiC, AlN, Si₃N₄ and HfO₂), by up to 3% with a higher cutoff and finer grids (9 centres), and by under 1% when relaxed further (10). In the first two of those tests, weaker couplings changed by up to 11% and 6%. All of those were at the Γ point. For five more centres in smaller cells of InGaZnO₄, In₂O₃ and ZnO, three of them at a mean-value point, the higher cutoff and finer grids changed none by over 4%. In narrower gaps the spin reaches further, and the errors are larger: for Se⁺ in Si, in PBEsol, 512 sites on a mesh changed the nearest Si's coupling by about 20%, and a weaker one by over a factor of two. Each PAW file was tested on a few small radicals or free ions, against all-electron X2C in PySCF in the same functional, with the coupling's operator by our own code. Each isotope below has VASP's error in a for the worst test with s-like spin, and for the worst with pure p or d spin, whose a comes from polarisation alone, where there was such a test. Those errors are percentages of the all-electron HSE06 value, and a positive one lies on the side away from zero. With p or d spin, much of r²SCAN's and PBEsol's difference from HSE06 in a is this error in the core's treatment, so b and the atoms' spins compare the functionals more fairly. The field gradients weren't tested in that way. Quadrupole couplings of B, Zn, Ga, Ge and In may be somewhat off. Searching 61 defects again, with three times the random moves, found a lower state at 7 of their 183 stable charges (4%).", "definitions": "Couplings are for H = S·A·I, with the state's whole spin S, and include the sign of the isotope's magnetic moment. The isotropic part a is the contact term. The axial part b is half of the dipolar principal value of largest size, so an axial tensor has a + 2b along its axis and a − b across it. At g = 2, 28.0 MHz splits a line by 1 mT. Vzz is the electric field gradient's principal value of largest size, and η is |Vxx − Vyy|/|Vzz|. In the methods other than HSE06, b and Vzz are from the principal values whose axes lie nearest to HSE06's. An atom's spin is the net spin, in electrons, of all the space that is nearer to it than to any other atom, so a vacancy's is shared among its neighbours. The parts by angular momentum are those within its PAW sphere, which misses much of a diffuse orbital and can take in some of a neighbour's. Places are in Å from the defect's middle. They and the axes are in the Cartesian frame of the primitive cell below. A small v is a vacancy.", "notes": ["Its relaxation ended with a force of 0.11 eV/Å."], "structure_in_HSE06": {"in_words": "A 4-fold site of Si is empty.", "atoms_as_element_x_y_z_spin": ["C 0.00 0.00 2.05 0.01", "C 1.68 0.97 -0.70 0.59", "C 0.00 -1.95 -0.70 0.50", "C -1.69 0.98 -0.70 0.50"]}, "spin_on_all_atoms_by_element": {"HSE06": {"C": 1.93, "Si": 0.07}, "DD-PBE0": {"C": 1.9, "Si": 0.1}, "r²SCAN": {"C": 1.94, "Si": 0.06}, "PBEsol": {"C": 1.85, "Si": 0.15}, "PBEsol on the mesh": {"C": 1.84, "Si": 0.16}}, "isotopes": {"¹³C": {"I": "1/2", "γ/2π_MHz/T": 10.708, "natural_abundance_percent": 1.07, "tests_on_radicals": {"with s-like spin": {"all_electron_a_in_HSE06_MHz": 288, "VASP's_error_percent": {"HSE06": 1, "r²SCAN": 9, "PBEsol": 5}}, "with pure p spin": {"all_electron_a_in_HSE06_MHz": 83.2, "VASP's_error_percent": {"HSE06": 5, "r²SCAN": 40, "PBEsol": 19}}, "VASP's_error_in_b_in_HSE06_percent": 3}}, "²⁹Si": {"I": "1/2", "γ/2π_MHz/T": -8.465, "natural_abundance_percent": 4.6832, "tests_on_radicals": {"with s-like spin": {"all_electron_a_in_HSE06_MHz": -416, "VASP's_error_percent": {"HSE06": 1, "r²SCAN": -5, "PBEsol": 2}}, "with pure p spin": {"all_electron_a_in_HSE06_MHz": -145, "VASP's_error_percent": {"HSE06": 3, "r²SCAN": -15, "PBEsol": 8}}, "VASP's_error_in_b_in_HSE06_percent": -1}}}, "about_the_shells": "No symmetry was imposed on the runs. The approximate point group has those of the crystal's operations that keep the nearby atoms within 0.07 Å (0.2 Å in a flexible network, if its bonds match), and the main spins and their couplings within 15%, in HSE06 or on a mesh if one was run. Spins and tensors are averaged over it, since the supercell and its k-point often have less symmetry than the defect. Where they split like nuclei by more than that, the group found is too low. A shell is the nuclei of one element that lie about as far from the defect's middle and whose principal values match within about 5% of the largest, by symmetry or by chance. Its values are their mean, and its place, neighbours and axis are those of one of them. Only the defect's own atoms, those with the most spin and the most strongly coupled are given, and none that lies nearly as close to the defect's image in the next cell. The values are for one frozen structure, whose spin can be gathered on fewer atoms than ESR finds. A real centre that hops or tunnels between like distortions shows their average, and one on another of the host's sites may differ.", "approximate_point_group": "Cs", "shells": [{"nucleus": "¹³C", "count": 1, "role": "the one with the most spin in HSE06", "place_Å": "1.68 0.97 -0.70", "neighbours": "3 Si at 1.83 Å", "spin_on_each_atom": {"HSE06": 0.595, "DD-PBE0": 0.574, "r²SCAN": 0.589, "PBEsol": 0.529, "PBEsol on the mesh": 0.516}, "spin_in_its_sphere_in_HSE06": {"s": 0.027, "p": 0.294}, "isotropic_a_MHz": {"HSE06": 60.7, "DD-PBE0": 55.3, "r²SCAN": 78.6, "PBEsol": 47.3, "PBEsol on the mesh": 47.1}, "core's_part_of_a_in_HSE06_MHz": -29.4, "axial_b_MHz": {"HSE06": 25.8, "DD-PBE0": 25.0, "r²SCAN": 26.3, "PBEsol": 22.6, "PBEsol on the mesh": 22.0}, "principal_values_in_HSE06_MHz": [112, 35.2, 34.7], "axis_of_b_in_HSE06": "0.82 0.48 -0.31"}, {"nucleus": "¹³C", "count": 2, "place_Å": "0.00 -1.95 -0.70", "from_the_nearest_atom_with_the_most_spin_Å": 3.37, "neighbours": "3 Si at 1.82 Å", "spin_on_each_atom": {"HSE06": 0.503, "DD-PBE0": 0.491, "r²SCAN": 0.503, "PBEsol": 0.452, "PBEsol on the mesh": 0.44}, "spin_in_its_sphere_in_HSE06": {"s": 0.022, "p": 0.255}, "isotropic_a_MHz": {"HSE06": 48.1, "DD-PBE0": 43.2, "r²SCAN": 62.7, "PBEsol": 34.6, "PBEsol on the mesh": 34.8}, "core's_part_of_a_in_HSE06_MHz": -25.7, "axial_b_MHz": {"HSE06": 22.2, "DD-PBE0": 21.7, "r²SCAN": 22.9, "PBEsol": 19.4, "PBEsol on the mesh": 18.8}, "principal_values_in_HSE06_MHz": [92.5, 26.4, 25.6], "axis_of_b_in_HSE06": "-0.03 0.96 0.29"}, {"nucleus": "²⁹Si", "count": 1, "place_Å": "1.54 0.89 -2.52", "from_the_nearest_atom_with_the_most_spin_Å": 1.83, "neighbours": "4 C at 1.83 to 1.90 Å", "spin_on_each_atom": {"HSE06": 0.009, "DD-PBE0": 0.01, "r²SCAN": 0.006, "PBEsol": 0.015, "PBEsol on the mesh": 0.015}, "spin_in_its_sphere_in_HSE06": {"s": -0.003, "p": -0.007, "d": 0.011}, "isotropic_a_MHz": {"HSE06": 15.0, "DD-PBE0": 13.5, "r²SCAN": 14.5, "PBEsol": 10.9, "PBEsol on the mesh": 10.7}, "axial_b_MHz": {"HSE06": 0.3, "DD-PBE0": 0.28, "r²SCAN": 0.32, "PBEsol": 0.25, "PBEsol on the mesh": 0.23}, "principal_values_in_HSE06_MHz": [15.6, 14.9, 14.5], "axis_of_b_in_HSE06": "-0.50 -0.29 0.81"}, {"nucleus": "²⁹Si", "count": 4, "place_Å": "1.53 -2.64 0.01", "from_the_nearest_atom_with_the_most_spin_Å": 3.68, "neighbours": "4 C at 1.82 to 1.91 Å", "spin_on_each_atom": {"HSE06": 0.006, "DD-PBE0": 0.007, "r²SCAN": 0.004, "PBEsol": 0.011, "PBEsol on the mesh": 0.011}, "spin_in_its_sphere_in_HSE06": {"s": -0.003, "p": -0.006, "d": 0.009}, "isotropic_a_MHz": {"HSE06": 13.8, "DD-PBE0": 12.4, "r²SCAN": 13.2, "PBEsol": 10.2, "PBEsol on the mesh": 8.7}, "axial_b_MHz": {"HSE06": 0.32, "DD-PBE0": 0.28, "r²SCAN": 0.32, "PBEsol": 0.17, "PBEsol on the mesh": 0.11}, "principal_values_in_HSE06_MHz": [14.4, 13.7, 13.1]}, {"nucleus": "²⁹Si", "count": 2, "place_Å": "0.00 -1.78 -2.51", "from_the_nearest_atom_with_the_most_spin_Å": 3.69, "neighbours": "4 C at 1.82 to 1.90 Å", "spin_on_each_atom": {"HSE06": 0.006, "DD-PBE0": 0.008, "r²SCAN": 0.005, "PBEsol": 0.012, "PBEsol on the mesh": 0.012}, "spin_in_its_sphere_in_HSE06": {"s": -0.003, "p": -0.007, "d": 0.009}, "isotropic_a_MHz": {"HSE06": 13.0, "DD-PBE0": 11.8, "r²SCAN": 12.5, "PBEsol": 9.55, "PBEsol on the mesh": 9.36}, "axial_b_MHz": {"HSE06": 0.18, "DD-PBE0": 0.16, "r²SCAN": 0.17, "PBEsol": 0.15, "PBEsol on the mesh": 0.15}, "principal_values_in_HSE06_MHz": [13.4, 12.9, 12.8], "axis_of_b_in_HSE06": "-0.07 0.41 0.91"}, {"nucleus": "¹³C", "count": 2, "place_Å": "3.08 3.57 -0.62", "from_the_nearest_atom_with_the_most_spin_Å": 2.95, "neighbours": "4 Si at 1.87 to 1.91 Å", "spin_on_each_atom": {"HSE06": 0.032, "DD-PBE0": 0.033, "r²SCAN": 0.034, "PBEsol": 0.037, "PBEsol on the mesh": 0.035}, "spin_in_its_sphere_in_HSE06": {"s": 0.003, "p": 0.018}, "isotropic_a_MHz": {"HSE06": 9.48, "DD-PBE0": 9.24, "r²SCAN": 10.5, "PBEsol": 8.92, "PBEsol on the mesh": 8.66}, "core's_part_of_a_in_HSE06_MHz": -1.64, "axial_b_MHz": {"HSE06": 1.78, "DD-PBE0": 1.82, "r²SCAN": 1.88, "PBEsol": 1.94, "PBEsol on the mesh": 1.83}, "principal_values_in_HSE06_MHz": [13.0, 7.73, 7.67], "axis_of_b_in_HSE06": "0.65 0.75 -0.08"}, {"nucleus": "¹³C", "count": 1, "place_Å": "0.00 0.00 -3.15", "from_the_nearest_atom_with_the_most_spin_Å": 3.13, "neighbours": "4 Si at 1.88 to 1.89 Å", "spin_on_each_atom": {"HSE06": 0.038, "DD-PBE0": 0.04, "r²SCAN": 0.039, "PBEsol": 0.047, "PBEsol on the mesh": 0.046}, "spin_in_its_sphere_in_HSE06": {"s": -0.002, "p": 0.026}, "isotropic_a_MHz": {"HSE06": -9.78, "PBEsol": -5.2, "PBEsol on the mesh": -3.03}, "core's_part_of_a_in_HSE06_MHz": -3.12, "axial_b_MHz": {"HSE06": -1.0, "DD-PBE0": -1.06, "r²SCAN": -1.04, "PBEsol": -1.19, "PBEsol on the mesh": -1.07}, "principal_values_in_HSE06_MHz": [-11.8, -8.8, -8.76], "axis_of_b_in_HSE06": "-0.11 -0.07 0.99"}, {"nucleus": "²⁹Si", "count": 2, "place_Å": "-1.53 -2.65 0.00", "from_the_nearest_atom_with_the_most_spin_Å": 4.89, "neighbours": "4 C at 1.82 to 1.90 Å", "spin_on_each_atom": {"HSE06": 0.007, "DD-PBE0": 0.009, "r²SCAN": 0.005, "PBEsol": 0.012, "PBEsol on the mesh": 0.011}, "spin_in_its_sphere_in_HSE06": {"s": -0.002, "p": -0.005, "d": 0.008}, "isotropic_a_MHz": {"HSE06": 11.2, "DD-PBE0": 10.1, "r²SCAN": 10.6, "PBEsol": 8.01, "PBEsol on the mesh": 7.85}, "axial_b_MHz": {"HSE06": -0.28, "DD-PBE0": -0.29, "r²SCAN": -0.27, "PBEsol": -0.29, "PBEsol on the mesh": -0.27}, "principal_values_in_HSE06_MHz": [11.7, 11.2, 10.6]}], "zero_field_splitting": {"about": "It's for H = D(Sz² − S(S+1)/3) + E(Sx² − Sy²), and has only the electrons' magnetic dipole interaction, in one spin-polarised determinant. That leaves out spin–orbit coupling, which matters beside heavier atoms, or where two spins share one atom or a diatomic. It isn't corrected for spin contamination, which can change it by tens of per cent. A D or an E under about 150 MHz can be wholly the supercell's, and where E is near D/3, D's sign means little. Unless symmetry makes it zero, a small E beside a large D is rough, and is given only as a bound. It missed its check against 8 measured centres in diamond, SiC and h-BN: HSE06's median error in D's size was 42%, with 6 too large, and PBEsol's was 23%.", "D_MHz": {"HSE06": 1856, "DD-PBE0": 1758, "r²SCAN": 1947, "PBEsol": 1620}, "size_of_E_MHz": {"HSE06": 150, "DD-PBE0": 128, "r²SCAN": 164, "PBEsol": 117}, "axis_in_HSE06": "0.02 0.01 1.00"}, "agreement_between_methods": {"about": "Each is against HSE06. The overlap is 1 − Σ|s − s′|/Σ(|s| + |s′|) over all atoms, and is 1 where their spins are the same. The counts and the mean are over the shells above that have a principal value of 5 MHz or more in HSE06, and the mean is of the changes' sizes, in the principal value whose axis lies nearest to that of HSE06's largest.", "DD-PBE0": {"overlap_of_the_atoms'_spins": 0.98, "shells_with_the_same_sign_of_a": "8 of 8", "same_strongest_shell": true, "mean_change_in_the_largest_principal_value_percent": 8}, "r²SCAN": {"overlap_of_the_atoms'_spins": 0.99, "shells_with_the_same_sign_of_a": "8 of 8", "same_strongest_shell": true, "mean_change_in_the_largest_principal_value_percent": 10}, "PBEsol": {"overlap_of_the_atoms'_spins": 0.92, "shells_with_the_same_sign_of_a": "8 of 8", "same_strongest_shell": true, "mean_change_in_the_largest_principal_value_percent": 23}}, "host_crystal": {"space_group": "P6_3mc", "primitive_cell_Å": ["3.0779 0.0000 0.0000", "-1.5390 2.6655 0.0000", "0.0000 0.0000 10.0772"], "supercell_matrix": [[0, 4, 0], [2, -1, -1], [-5, -2, 0]], "nearest_image_Å": 12.3}, "run_times": ["a rough start in PBEsol or PBEsol+U, an HSE06 relaxation, and the couplings in HSE06 and then in the three other methods, and in PBEsol on a mesh, in VASP (159 atoms): 15,409 s on 16 vCPUs (AMD EPYC)."]}